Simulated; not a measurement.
{"formula": "V2CrFe", "space_group": "P4/mmm", "property": "magnetic ordering temperature, exchange couplings and magnons", "method": {"name": "r²SCAN linear response, with a classical Monte Carlo", "program": "The DFT code and UppASD 6.0.2"}, "notes": ["The spins are turned slightly, with all the electrons free to relax, and the energy is mapped on E = −Σ J e·e over pairs of unit vectors, so a positive J favours parallel spins.", "The Curie–Weiss temperature is much rougher than an ordering temperature, and can have the wrong sign where couplings compete.", "A coupling's neighbours are the number of such pairs that an atom of its first site has, on average.", "The remaining notes are on the crystal's structure and ground state.", "r²SCAN can give a metal moments that are too large, or that the real one lacks, and can choose the wrong order."], "caution": "Some of these results are doubtful; see the notes after them.", "values": {"curie_temperature_K": 1850, "mean_field_temperature_K": 2530, "curie_weiss_temperature_K": -5780, "model_keeps_the_order": true, "magnon_bandwidth_meV": 858, "spin_wave_stiffness_meV_Å2": 9120, "exchange_stiffness_pJ_per_m": 42, "mean_spins_with_what_they_induce_μB": {"V": 1.6, "Cr": 1.78, "Fe": 2.01}, "chief_couplings": [{"pair": "V–Fe", "distance_Å": 2.54, "neighbours": 4, "spins": "opposed", "J_meV": -86.5}, {"pair": "V–Fe", "distance_Å": 4.89, "neighbours": 8, "spins": "opposed", "J_meV": -12.3}, {"pair": "V–Cr", "distance_Å": 2.55, "neighbours": 4, "spins": "opposed", "J_meV": -120.6}, {"pair": "V–V", "distance_Å": 2.91, "neighbours": 1, "spins": "parallel", "J_meV": -44.7}, {"pair": "V–V", "distance_Å": 2.91, "neighbours": 1, "spins": "parallel", "J_meV": -18.2}, {"pair": "V–V", "distance_Å": 2.95, "neighbours": 4, "spins": "parallel", "J_meV": -47.1}, {"pair": "V–V", "distance_Å": 4.15, "neighbours": 8, "spins": "parallel", "J_meV": -9.6}, {"pair": "Cr–Fe", "distance_Å": 2.91, "neighbours": 2, "spins": "parallel", "J_meV": -18.9}, {"pair": "Cr–Fe", "distance_Å": 4.15, "neighbours": 8, "spins": "parallel", "J_meV": -16.5}, {"pair": "Cr–Cr", "distance_Å": 2.95, "neighbours": 4, "spins": "parallel", "J_meV": -20.5}, {"pair": "Fe–Fe", "distance_Å": 4.18, "neighbours": 4, "spins": "parallel", "J_meV": -19.9}]}, "structure": {"cell": {"a": 2.954, "c": 5.816}, "sites": [["V", "2g", 0, 0, 0.2502], ["Cr", "1c", 0.5, 0.5, 0], ["Fe", "1d", 0.5, 0.5, 0.5]], "relaxed_in": "r²SCAN", "starting_structure": "a calculated one from the Open Quantum Materials Database"}, "ground_state": {"method": "r²SCAN", "program": "dft", "energy_above_hull_meV_per_atom": 0, "magnetic_order": "ferrimagnetic"}, "notes_on_the_results": {"notes": ["In this calculation it is a metal.", "All of one atom's couplings add up to: V +631, Cr +716, Fe +628 meV. In such a sum each counts as positive where it favours this order. The model fades them out between 12 and 24 Å, and each sum is of the faded ones, though the chief couplings are given whole. In the model, parallel spins lie 1090 meV per spin above this order, with the structure held.", "In the model this order is stable against every small turn, so no spiral, canting or other order lies lower.", "Couplings that oppose this order cancel 42% of those that favour it. The Monte Carlo's figure is sensitive to errors in that share. In a ferrimagnet the Curie–Weiss temperature describes only the susceptibility far above the transition, and says little about the transition itself.", "The magnons are from linear spin-wave theory without anisotropy. The higher magnons would be broadened by the electrons' spin flips.", "The response is on a k-mesh of 1,728 points, with a smearing of 0.1 eV.", "A metal's distant couplings converge slowly. In our test on 142 metals of up to 16 atoms, by the force theorem, a k-mesh 1.5 times as fine, with the couplings faded out by 36 Å, changed the mean-field temperature by a median 1%. It changed those stiffnesses and magnon speeds that we would give as values by a median 3%, and one in ten by over 14%, and it reversed the order's stability against small turns in 9 of the metals."]}, "run_times": {"this_property": ["r²SCAN single point (4 atoms, 294 k-points, spin-polarised, light settings): 8 s on 4 vCPUs (Intel Xeon).", "r²SCAN single point with exchange couplings (4 atoms, 1,728 k-points, spin-polarised): 3.4 min on 4 vCPUs (AMD EPYC).", "UppASD, classical Heisenberg Monte Carlo temperature scan with the model's ground state and spin waves (4 spins and 9,208 couplings per cell, supercells of some thousands of spins): 18 min on 4 vCPUs (AMD EPYC).", "Together these used 85 vCPU-minutes."]}}